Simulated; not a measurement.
{"formula": "NiPdV2O8", "space_group": "P-3m1", "property": "effective masses", "method": {"name": "r²SCAN+U without spin–orbit coupling or phonons, as the bare bands' conductivity masses, averaged over each edge's carriers at 300 K", "program": "The DFT code and BoltzTraP2 26.3.1"}, "notes": ["A carrier's mass is the harmonic mean over directions.", "The distance to the next band is the least at one k-point, among the states within 0.1 eV of the edge.", "A density-of-states mass is that of one band with both spins which would hold as many carriers.", "The moments are held in their order, which a real crystal may have lost at 300 K. Another order, even of nearly the same energy, can halve or double a heavy mass.", "These masses can depend strongly on the U, and with the same U two codes differed by a quarter in one of our tests. Real carriers in such a crystal may hop as small polarons, which are left out.", "Coordinates of k are in the reciprocal axes of the conventional cell.", "The remaining notes are on the crystal's structure and ground state.", "In our tests on oxides of divalent Mn or Ni, the gap in r²SCAN with a U was mostly too narrow, by up to 1.8 eV.", "r²SCAN+U can choose the wrong magnetic order, or give one to a crystal that really has none."], "caution": "Some of these results are doubtful; see the notes after them.", "structure": {"cell": {"a": 5.577, "c": 5.512}, "sites": [["Ni", "1a", 0, 0, 0], ["Pd", "1b", 0, 0, 0.5], ["V", "2d", "1/3", "2/3", 0.1947], ["O", "2d", "1/3", "2/3", 0.9075], ["O", "6i", 0.154, 0.846, 0.2631]], "relaxed_in": "r²SCAN+U (U = 2.4 eV on Ni and 1 eV on V)", "starting_structure": "a calculated one from the Alexandria database"}, "values": {"electron_mass_mₑ": 6.1, "electron_masses_by_direction_mₑ": {"in the ab plane": 5.2, "along c": 9.5}, "electron_density_of_states_mass_mₑ": 16, "effective_density_of_conduction_states_at_300_K_per_cm3": 1.7e+21, "conduction_bottom_at": "near k = (0.33, 0, 0.33)", "distance_to_the_next_conduction_band_of_its_spin_eV": 0.0, "distance_to_the_conduction_bottom_of_the_other_spin_eV": 0.02, "hole_mass_mₑ": 2.1, "hole_masses_by_direction_mₑ": {"in the ab plane": 1.8, "along c": 2.7}, "hole_density_of_states_mass_mₑ": 2.6, "effective_density_of_valence_states_at_300_K_per_cm3": 1.1e+20, "valence_top_at": "M", "distance_to_the_next_valence_band_of_its_spin_eV": 0.45, "distance_to_the_valence_top_of_the_other_spin_eV": 0.16}, "ground_state": {"method": "r²SCAN+U", "program": "dft", "energy_above_hull_meV_per_atom": 133, "magnetic_order": "ferromagnetic", "kind_of_order_is_decided_in_this_method": false}, "notes_on_the_results": {"notes": ["The gap of these bands, 1.58 eV, is well under HSE06's, 2.67, but HSE06 can overstate the gaps of such compounds, so either may be the nearer.", "The remaining notes are on the crystal's structure and ground state.", "The magnetic order is undecided, since the lowest states are too close to rank with confidence.", "The gap depends on the order: in r²SCAN+U and on the same k-points, another state, with opposed spins and no net moment, has a gap that is 0.08 eV wider."], "on_the_method": {"known_error": "We have no test on magnets or on bands as narrow as its electrons', whose masses depend strongly on the functional and the U, and whose real carriers often hop as small polarons."}}, "run_times": {"this_property": ["r²SCAN+U single point with band energies, 5 runs (12 atoms, 384 k-points, spin-polarised): from 10 s (bands at 39 k-points) to 33 s (bands at 320 k-points) on 16 vCPUs (AMD EPYC), summing to 93 s.", "BoltzTraP2, band interpolation and Boltzmann transport (12 atoms, 9 bands, 346 irreducible k-points): 8 s on 4 vCPUs (AMD EPYC).", "Together these used 25 vCPU-minutes."]}}